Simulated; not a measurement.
{"formula": "Sr2Pd8P", "space_group": "Amm2", "property": "optical response and colour of a metal", "method": {"name": "r²SCAN", "program": "dft", "known_error": "In our tests on 21 metals, its reflectance near 633 nm missed the measured one by 4 percentage points in the median, but by 19 to 28 in copper, TiN and AuAl₂, and in an earlier test by 38 in VN."}, "notes": ["The spectrum is that of independent particles, without local fields or spin–orbit coupling. The free electrons' damping isn't calculated, but taken as 0.1 eV. The transitions between bands are smeared by 0.1 eV, and their lifetimes, which would smooth peaks and dips, are left out.", "A reflectance is a flat surface's at normal incidence, and the colour is that of its mirror reflection in daylight. They and ε are means over polarisations. The film is free-standing and has that mean ε, and the sunlight is AM1.5G. The sphere is far smaller than the wavelength, and a value for a range is a mean over photon energy.", "The lowest plasmon is taken as the first energy at which ε₁ rises through zero with an ε₂ under 2, or under 5 if that zero is sharp."], "structure": {"cell": {"a": 4.335, "b": 17.748, "c": 5.322}, "sites": [["Sr", "4d", 0, 0.1207, 0], ["Pd", "2a", 0, 0, 0.4881], ["Pd", "2b", 0.5, 0, 0.8652], ["Pd", "4d", 0, 0.2051, 0.4985], ["Pd", "4e", 0.5, 0.1115, 0.4988], ["Pd", "4e", 0.5, 0.2505, 0.2499], ["P", "2b", 0.5, 0, 0.2939]], "relaxed_in": "r²SCAN", "starting_structure": "a guess, made by putting other elements into another crystal's structure, and relaxing or resizing it with learned potentials"}, "values": {"unscreened_plasma_energy_of_free_electrons_eV": 3.17, "least_unscreened_plasma_energy_over_polarisations_eV": 1.97, "polarisation_of_plasmon_and_onset": "along a", "lowest_plasmon_eV": null, "interband_onset_eV": null, "reflectance_percent": {"450 nm": 55, "550 nm": 58, "633 nm": 57, "650 nm": 57}, "permittivity_at_633_nm": {"ε1": -3.6, "ε2": 20}, "interband_ε2": {"0.5 eV": 55, "0.75 eV": 41, "1 eV": 37, "1.25 eV": 31, "1.5 eV": 26, "2 eV": 20, "3 eV": 9.5, "5 eV": 4.6}, "plasmonic_quality_−ε1/ε2_at_633_nm": 0.18, "colour_CIELAB": {"L*": 81, "a*": -2, "b*": 2, "C*": 3}, "sunlight_absorbed_by_an_opaque_piece_percent": 40, "daylight_through_a_10_nm_film_percent": 25, "width_of_hyperbolic_range_eV": 0.0, "absorption_of_a_small_sphere_in_water_um2_per_um3": {"400 to 700 nm": 19, "700 to 1350 nm": 5.1}, "mean_interband_ε2_from_800_to_2500_nm": 36}, "ground_state": {"method": "r²SCAN", "program": "dft", "energy_above_hull_meV_per_atom": 0, "magnetic_order": "none"}, "notes_on_the_results": {"notes": ["The free electrons' plasma energy is 3.17 eV (3.7 along a, 2.0 along b and 3.5 along c). The plasmon is given for light polarised along a, where the crystal conducts best. That polarisation's ε₁ first rises through zero at 0.99 eV, but with an ε₂ of 24 that is too damped to count as a plasmon. That polarisation has no plasmon up to 24 eV.", "For light polarised along a, the ε₂ of the transitions between bands is already over 1 at 0.3 eV, the lowest energy that is looked at, so no onset is given.", "At 633 nm, depending on the polarisation, it reflects 60% along a, 53% along b and 60% along c, a contrast of 7 points.", "The absorption of a small sphere of it in water has no strong, clear peak between 0.5 and 5 eV, but rises to 95 μm² per μm³ by 5 eV. The sphere's plasmon needs ε₁ near −3.5 and a small ε₂.", "From 0.3 eV, the lowest energy that is looked at, to 1.23 eV, ε₁ is negative for one polarisation and positive for another, and that is the widest of several such stretches. But to count as hyperbolic it has to be larger in size than ε₂ in both, and no such range is 0.05 eV wide. Within that stretch it comes nearest at 0.44 eV, where ε is −65 + 98i along a, 28 + 55i along b and −23 + 58i along c."]}, "run_times": {"this_property": ["r²SCAN single point with independent-particle optics (11 atoms, 320 k-points, 160-point k-mesh for the optics, 195 bands, k·p interpolation between the k-points): 3.3 min on 4 vCPUs (AMD EPYC)."]}}